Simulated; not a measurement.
{"formula": "HfSiSe", "space_group": "P4/nmm", "property": "Seebeck coefficient against doping and temperature", "of": {"carriers": "electrons"}, "method": {"name": "Boltzmann equation at a constant relaxation time, on r²SCAN's bands with spin–orbit coupling", "program": "The DFT code and BoltzTraP2 26.3.1", "known_error": "In our tests on six undoped semimetals at 300 K, it had the wrong sign in four, and missed the measured coefficients by 9 to 177 μV/K. In later tests with the DFT code on ScAs and WSi₂, whose bands overlap by over 1 eV, it had the right signs, and missed their small coefficients by up to 7 μV/K. Our only test on a doped crystal whose bands overlap by over 0.1 eV in r²SCAN was Cu₃SbSe₄, which is really a semiconductor, and there it missed measured coefficients by up to 340 μV/K. Our checks add no k-points between the lines that a note describes, so a value can occasionally be off by several times what they show, above all where many bands cross near an edge, as in a supercell."}, "notes": ["Each mass is that of one parabolic band with as many electrons and the same conductivity or Seebeck coefficient. Those are of the electrons alone, and count the undoped crystal's own among them.", "The values without an axis are for grains of all orientations side by side.", "While one sign of carrier conducts, the coefficient depends on how the relaxation time changes with energy, and not on its length. The second set of values has scattering in proportion to the density of states, which in doped crystals missed measurements by more, nearly always falling short, and sometimes had the wrong sign. Among undoped semimetals it had the measured sign in CoSi, NbP, NbAs, TaAs and ScAs, but on r²SCAN's bands not in Fe₂VAl.", "Doping only moves the Fermi level in the static crystal's bands, which is crude at 10²¹ per cm³. Phonon drag and polarons are left out, and whether the crystal can be so doped or so heated isn't calculated."], "caution": "Some of these results are doubtful; see the notes after them.", "structure": {"origin_choice": 2, "cell": {"a": 3.528, "c": 9.292}, "sites": [["Hf", "2c", 0.25, 0.25, 0.2292], ["Si", "2a", 0.75, 0.25, 0], ["Se", "2c", 0.25, 0.25, 0.6479]], "relaxed_in": "r²SCAN", "starting_structure": "a measured one from the Crystallography Open Database"}, "values": {"net_doping_per_cm3": [1e+18, 1e+19, 1e+20, 1e+21], "seebeck_coefficient_microvolt_per_K": {"300 K": [-4, -4, -3, 0], "600 K": [-5, -5, -5, -2], "900 K": [-2, -2, -2, -6]}, "seebeck_coefficient_with_scattering_by_density_of_states_microvolt_per_K": {"300 K": [5, 5, 5, 8], "600 K": [11, 11, 12, 13], "900 K": [16, 16, 16, 16]}, "seebeck_coefficient_by_axis_microvolt_per_K": {"a": {"300 K": [-2, -2, -2, 2], "600 K": [-3, -3, -3, 0], "900 K": [0, 0, 0, -4]}, "c": {"300 K": [-35, -34, -33, -18], "600 K": [-46, -46, -46, -35], "900 K": [-45, -45, -46, -45]}}, "conductivity_over_relaxation_time_1e18_per_ohm_m_s": {"300 K": [230, 230, 230, 240], "600 K": [230, 230, 230, 240], "900 K": [230, 230, 230, 240]}, "conductivity_over_relaxation_time_by_axis_1e18_per_ohm_m_s": {"a": {"300 K": [330, 330, 330, 330], "600 K": [330, 330, 330, 330], "900 K": [330, 330, 330, 330]}, "c": {"300 K": [29, 30, 31, 44], "600 K": [30, 30, 31, 43], "900 K": [32, 32, 33, 42]}}, "undoped_seebeck_coefficient_microvolt_per_K": {"300 K": -4, "600 K": -5, "900 K": -2}, "undoped_seebeck_coefficient_with_scattering_by_density_of_states_microvolt_per_K": {"300 K": 5, "600 K": 11, "900 K": 16}, "undoped_seebeck_coefficient_by_axis_microvolt_per_K": {"a": {"300 K": -2, "600 K": -3, "900 K": 0}, "c": {"300 K": -35, "600 K": -46, "900 K": -45}}, "undoped_conductivity_over_relaxation_time_1e18_per_ohm_m_s": {"300 K": 230, "600 K": 230, "900 K": 230}, "undoped_conductivity_over_relaxation_time_by_axis_1e18_per_ohm_m_s": {"a": {"300 K": 330, "600 K": 330, "900 K": 330}, "c": {"300 K": 29, "600 K": 30, "900 K": 32}}, "undoped_carriers_of_each_sign_per_cm3": {"300 K": 5.9e+20, "600 K": 6.3e+20, "900 K": 7.1e+20}, "fermi_level_above_the_conduction_band_bottom_eV": {"300 K": [0.24, 0.24, 0.25, 0.36], "600 K": [0.24, 0.24, 0.25, 0.35], "900 K": [0.23, 0.23, 0.25, 0.35]}, "conductivity_mass_in_electron_masses": {"300 K": [0.15, 0.15, 0.15, 0.21], "600 K": [0.16, 0.16, 0.17, 0.22], "900 K": [0.19, 0.19, 0.19, 0.24]}, "seebeck_mass_in_electron_masses": {"300 K": [0.8, 0.8, 0.78, 0.72], "600 K": [0.85, 0.85, 0.84, 0.8], "900 K": [0.88, 0.88, 0.88, 0.86]}, "highest_power_factor_over_relaxation_time_1e10_W_per_m_K2_s": {"300 K": null, "600 K": null, "900 K": 0.85}, "doping_at_that_power_factor_per_cm3": {"300 K": null, "600 K": null, "900 K": 1e+21}, "seebeck_coefficient_at_that_power_factor_microvolt_per_K": {"300 K": null, "600 K": null, "900 K": -6}, "overlap_of_these_bands_eV": 0.49}, "ground_state": {"method": "r²SCAN", "program": "dft", "energy_above_hull_meV_per_atom": 0, "magnetic_order": "none"}, "notes_on_the_results": {"notes": ["The undoped crystal's own electrons and holes change the coefficient by 10 μV/K or more up to 10²¹ per cm³ at 300 K, up to 10²¹ at 600 K and up to 10²¹ at 900 K, and the second set's often at heavier doping and lower temperature too. Those values hang on the overlap, and on giving electrons and holes the same relaxation time. r²SCAN can close a real gap. HSE06 gives these bands no gap.", "The bands have an overlap of 0.49 eV, against an overlap of 0.58 eV without spin–orbit coupling. A narrow gap or an overlap can change much with the method, and these results with it.", "Within 0.3 eV of their bottom, the conduction bands have minima at a point near k = (0.48, 0, 0.5) (4 valleys), at a point near k = (0.45, 0.03, 0) (8 valleys, 0.08 eV higher) and at a point near k = (0.34, 0, 0.5) (4 valleys, 0.12 eV higher). Here k is in the reciprocal axes of the conventional cell. Valleys with a barrier of under 15 meV between them count as one. Where two bands cross, the interpolation can make the crossing look like a valley.", "The sums count the calculated bands' states within 1.2 eV of the band edges, with BoltzTraP2's limit on the Fermi function's argument (fd._FD_XMAX) set to 60. For the second set, our script finds the mean squared velocity at each energy in bins of 0.005 meV, on up to eight randomly shifted k-meshes.", "BoltzTraP2 interpolated the bands from 1,956 k-points that symmetry leaves distinct, and misses further points near the edges by about 4 meV. The crystal's lattice planes lie up to 9.3 Å apart, so each k-point near a band edge was put on a line of 16 across the zone, at right angles to those planes. As a check, the sums were repeated with lines of half as many, and with a Fourier series that is smoother from one line to the next, and on a coarser mesh of the interpolated bands, each time with other random shifts. That changes the given tables of Seebeck coefficients and conductivities by 3% or less, with a coefficient's size taken as at least 86 μV/K and at most 500. Any that it changes by over 5%, or doesn't give, is null, as is an axis's coefficient wherever its conductivity is. So is any mass or power factor that rests on one, or itself changes by over 10%, or whose best doping isn't settled.", "If the real crystal has a gap, even HSE06 may leave it too narrow or closed, since the structure was relaxed without one, which can move the bonds that set it.", "The undoped values hang on the overlap, and the coefficient above all on the assumption that electrons and holes have the same relaxation time. At 300, 600 and 900 K the two sets disagree even in its sign, so the bands alone don't settle it.", "The highest power factor is sought among the dopings of 10¹⁷ to 10²¹ per cm³ that give the coefficient the carriers' own sign, and leave the Fermi level within 0.5 eV of the overlap. At 900 K it is still rising at one of those limits. At 900 K its coefficient is under 100 μV/K in size, so the carriers' own conduction of heat would leave a poor thermoelectric.", "The remaining notes are on the crystal's structure and ground state.", "Its volume ends 6% larger and its cell's c ends 12% longer than in the measured structure from which it began, which is beyond the usual error."]}, "run_times": {"this_property": ["r²SCAN+SOC single point with band energies, 4 runs (6 atoms, 432 k-points): from 13 s (bands at 45 k-points) to 27 s (bands at 256 k-points) on 16 vCPUs (AMD EPYC), summing to 89 s.", "r²SCAN+SOC single point with band energies, 6 runs (6 atoms, 432 k-points): from 1.9 min (bands at 216 k-points) to 4.9 min (bands at 215 k-points) on 4 vCPUs (Intel Xeon), summing to 19 min.", "BoltzTraP2, band interpolation and Boltzmann transport, 4 runs (6 atoms, 5 bands): from 47 s to 82 s (both of those: 1,956 irreducible k-points) on 4 vCPUs (Intel Xeon), summing to 4.5 min.", "BoltzTraP2, band interpolation and search for valleys (6 atoms, 5 bands, 668 irreducible k-points): 24 s on 4 vCPUs (Intel Xeon).", "Together these used 2.0 vCPU-hours."]}}